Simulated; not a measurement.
{"material": "amorphous Hf₀.₆Sc₀.₄O₁.₅₄N₀.₁₇ on GaN", "family": "amorphous insulators on GaN and silicon carbide", "design": {"channel": "GaN", "host": "Hf", "guest": "Sc", "share": 0.4, "nitrogen": 0.1}, "what": "one cell of amorphous Hf₀.₆Sc₀.₄O₁.₅₄N₀.₁₇", "formula": "Hf23Sc15N7O58", "method": "Quenched from the melt with the learned potential PET-MAD, which also gave the vibrations, and relaxed with its cell in r²SCAN (our DFT code). The gap with vibrations is from one snapshot, so its difference from the gap at rest is noisy. A gap is at Γ. It passes over one filled level for every 20 anions, and up to as many empty ones that are spread over fewer than ten atoms. The optical permittivity is from r²SCAN in VASP.", "check_against_measurements": {"summary": "Barriers for holes were compared with 18 photoemission values from three groups, mostly of simple oxides on GaN. A change of insulator within one group's values was 0.63 eV off, against 1.03 eV for predicting no change, but among the metal oxides alone it was hardly better than predicting no change. Barriers for electrons failed the same check (1.6 eV off, no better than no change), and oxynitrides, the interface's own dipole and the other properties are unchecked.", "properties": {"barrier for holes": {"bar": "missed, with an error in a change of 0.63 eV, where 0.5 was allowed and predicting no change gives 1.03", "least_change_taken_as_resolved": "0.65 eV"}}, "failed": {"barrier for electrons": "an error in a change of 1.63 eV, against a bar of 0.50 and 1.60 for predicting no change"}}, "known_limit": "Against 12 measured cases on GaN and SiC, ten of this method's conduction edges were within about 0.8 eV, as often high as low. MgO's was about 3 eV too low, and that of an oxide of Al and Ti 1.5 eV too high. So a change in the barrier for electrons between insulators was no better than predicting none.", "caveats": ["By our own rule, a cell is partly crystallised if its cations' strongest Bragg peak is over half a perfect crystal's. Glassy ones have 0.15 to 0.4 of it, and some lie between.", "The hybrid's gaps of these glasses can miss those of real films by about 2 eV either way. Silica's is 9.9 eV against a measured 8.9 (Afanas'ev and Stesmans, 2000), and MgO's barriers on GaN are 2.3 eV for holes and 0.1 for electrons, against a measured 1.2 and 2.8 (Supardan and colleagues, 2019)."], "quench_ps": 14.4, "partly_crystallised": false, "density_g_cm3": 7.223, "optical_permittivity_zz": 4.441, "gap_ev": {"r2scan": 3.917, "hse06": 4.804, "dielectric_dependent_pbe0": 5.34, "dielectric_dependent_pbe0_with_vibrations": 5.294}, "cations": {"Hf": {"anions_around": 6.087, "median_bond_angstrom": 2.107}, "Sc": {"anions_around": 6.0, "median_bond_angstrom": 2.119}}, "largest_force_left_ev_angstrom": 0.018, "structure_from_learned_potential": {"lattice_angstrom": [[11.03, 0.0, 0.0], [0.0, 11.03, 0.0], [0.0, 0.0, 11.03]], "sites_fractional": [["Hf", 0.9854, 0.0429, 0.603], ["Hf", 0.509, 0.4825, 0.5879], ["O", 0.5057, 0.9456, 0.0999], ["Sc", 0.0589, 0.2951, 0.4898], ["O", 0.8167, 0.9772, 0.6927], ["O", 0.5816, 0.8473, 0.8147], ["O", 0.0474, 0.8584, 0.0383], ["Hf", 0.5077, 0.8083, 0.6501], ["O", 0.1412, 0.8969, 0.3091], ["N", 0.8752, 0.6183, 0.9254], ["Hf", 0.4955, 0.3794, 0.0922], ["O", 0.1997, 0.4957, 0.3127], ["Sc", 0.8314, 0.5395, 0.4266], ["O", 0.3284, 0.2364, 0.6882], ["Sc", 0.2252, 0.2623, 0.0443], ["Hf", 0.0176, 0.8779, 0.8562], ["Sc", 0.3218, 0.8376, 0.3724], ["Sc", 0.4595, 0.9372, 0.9246], ["O", 0.9375, 0.6255, 0.5542], ["O", 0.7658, 0.2375, 0.2482], ["Hf", 0.1137, 0.5662, 0.4633], ["O", 0.8359, 0.8965, 0.9261], ["Sc", 0.2738, 0.5603, 0.1412], ["O", 0.356, 0.7373, 0.7398], ["O", 0.6974, 0.1702, 0.7381], ["Sc", 0.8935, 0.9544, 0.1022], ["O", 0.5592, 0.6478, 0.6092], ["O", 0.6477, 0.8707, 0.5465], ["O", 0.096, 0.6082, 0.1105], ["N", 0.9688, 0.4184, 0.3964], ["O", 0.8617, 0.4379, 0.1168], ["Hf", 0.2072, 0.8191, 0.6589], ["O", 0.7661, 0.7118, 0.4109], ["Hf", 0.7856, 0.4488, 0.9479], ["O", 0.6096, 0.5964, 0.8886], ["Hf", 0.6971, 0.8099, 0.2737], ["Sc", 0.4695, 0.7563, 0.1362], ["O", 0.5003, 0.0692, 0.6426], ["O", 0.5133, 0.4246, 0.2789], ["O", 0.6413, 0.3597, 0.9948], ["N", 0.0838, 0.7119, 0.7892], ["Sc", 0.9143, 0.5886, 0.7322], ["Hf", 0.6251, 0.2927, 0.3578], ["N", 0.1817, 0.049, 0.6051], ["O", 0.3926, 0.7734, 0.9724], ["O", 0.0522, 0.4606, 0.8103], ["Hf", 0.0645, 0.7683, 0.209], ["O", 0.8532, 0.9624, 0.473], ["O", 0.0704, 0.3213, 0.1237], ["O", 0.3248, 0.0222, 0.3665], ["O", 0.6648, 0.7505, 0.1034], ["O", 0.3664, 0.8871, 0.5554], ["Hf", 0.6779, 0.0441, 0.5947], ["O", 0.2928, 0.7269, 0.2174], ["Hf", 0.2033, 0.0983, 0.7823], ["Sc", 0.7991, 0.0752, 0.8587], ["O", 0.3672, 0.4853, 0.4826], ["O", 0.8892, 0.8184, 0.2175], ["O", 0.7219, 0.9881, 0.2418], ["Hf", 0.7447, 0.3151, 0.6218], ["O", 0.9345, 0.2429, 0.6274], ["N", 0.0046, 0.0742, 0.8051], ["Hf", 0.4208, 0.6166, 0.8811], ["O", 0.8712, 0.2812, 0.9313], ["O", 0.3679, 0.0757, 0.858], ["O", 0.5164, 0.8003, 0.3106], ["O", 0.7954, 0.0986, 0.0433], ["O", 0.316, 0.374, 0.1594], ["Hf", 0.7274, 0.7342, 0.9059], ["Sc", 0.9868, 0.2869, 0.8001], ["Hf", 0.1563, 0.0813, 0.2929], ["Sc", 0.2434, 0.4001, 0.747], ["O", 0.1447, 0.43, 0.5883], ["O", 0.819, 0.4293, 0.753], ["O", 0.2209, 0.2347, 0.3995], ["O", 0.5717, 0.3434, 0.6924], ["N", 0.6822, 0.4314, 0.4847], ["O", 0.2561, 0.5373, 0.9404], ["O", 0.46, 0.2444, 0.4403], ["O", 0.0124, 0.8622, 0.6288], ["O", 0.4502, 0.5653, 0.0743], ["Hf", 0.3516, 0.1042, 0.5291], ["Hf", 0.833, 0.8021, 0.564], ["Hf", 0.6206, 0.0845, 0.1111], ["Sc", 0.8441, 0.0991, 0.35], ["O", 0.0068, 0.6396, 0.3247], ["O", 0.7908, 0.7273, 0.7248], ["O", 0.2033, 0.721, 0.4978], ["O", 0.4097, 0.3015, 0.943], ["N", 0.7187, 0.1792, 0.4819], ["O", 0.195, 0.9185, 0.8214], ["Hf", 0.4962, 0.2058, 0.8039], ["Hf", 0.3445, 0.3684, 0.3509], ["O", 0.5312, 0.2168, 0.1871], ["O", 0.1632, 0.2643, 0.8624], ["Hf", 0.0781, 0.5956, 0.9258], ["O", 0.0129, 0.1251, 0.43], ["Sc", 0.0154, 0.4679, 0.2202], ["Sc", 0.8971, 0.2474, 0.1143], ["O", 0.2233, 0.1144, 0.134], ["O", 0.5909, 0.0894, 0.9261], ["O", 0.3937, 0.4959, 0.7392], ["O", 0.9737, 0.0868, 0.2038]]}, "structure_after_r2scan": {"lattice_angstrom": [[10.713, 0.106, 0.068], [0.106, 11.303, -0.157], [0.068, -0.157, 11.027]], "sites_fractional": [["Hf", 0.9855, 0.0476, 0.5998], ["Hf", 0.4952, 0.4684, 0.5812], ["O", 0.4943, 0.9416, 0.0916], ["Sc", 0.0562, 0.295, 0.4947], ["O", 0.8136, 0.9756, 0.6915], ["O", 0.5751, 0.8387, 0.8153], ["O", 0.0548, 0.8425, 0.0294], ["Hf", 0.5163, 0.7851, 0.6471], ["O", 0.1481, 0.9013, 0.3093], ["N", 0.8739, 0.6199, 0.9256], ["Hf", 0.5006, 0.3775, 0.0898], ["O", 0.1983, 0.4954, 0.3023], ["Sc", 0.8305, 0.5452, 0.4331], ["O", 0.3309, 0.2483, 0.6999], ["Sc", 0.2291, 0.2557, 0.0446], ["Hf", 0.024, 0.8803, 0.8488], ["Sc", 0.3276, 0.8426, 0.3802], ["Sc", 0.4416, 0.9317, 0.9183], ["O", 0.9414, 0.629, 0.5567], ["O", 0.7825, 0.2427, 0.2564], ["Hf", 0.1229, 0.5569, 0.4652], ["O", 0.8376, 0.8962, 0.9241], ["Sc", 0.2755, 0.5585, 0.1386], ["O", 0.3625, 0.7188, 0.7428], ["O", 0.6946, 0.1687, 0.7361], ["Sc", 0.9013, 0.9512, 0.0995], ["O", 0.562, 0.6263, 0.5957], ["O", 0.6481, 0.8683, 0.551], ["O", 0.0918, 0.6055, 0.114], ["N", 0.974, 0.4245, 0.4005], ["O", 0.8501, 0.4386, 0.1157], ["Hf", 0.2132, 0.7916, 0.6606], ["O", 0.7697, 0.716, 0.41], ["Hf", 0.7802, 0.4545, 0.9448], ["O", 0.619, 0.5926, 0.8904], ["Hf", 0.7025, 0.8135, 0.2747], ["Sc", 0.4673, 0.7586, 0.1343], ["O", 0.4895, 0.0787, 0.6369], ["O", 0.5158, 0.4245, 0.278], ["O", 0.6315, 0.3571, 0.9666], ["N", 0.0836, 0.7098, 0.7834], ["Sc", 0.9186, 0.5869, 0.7305], ["Hf", 0.6346, 0.2969, 0.3589], ["N", 0.1755, 0.0882, 0.6007], ["O", 0.3885, 0.7663, 0.9717], ["O", 0.0507, 0.4658, 0.8273], ["Hf", 0.0728, 0.7632, 0.218], ["O", 0.8547, 0.9615, 0.4705], ["O", 0.069, 0.3181, 0.1289], ["O", 0.3317, 0.0263, 0.3846], ["O", 0.667, 0.7533, 0.1042], ["O", 0.37, 0.8589, 0.5619], ["Hf", 0.6708, 0.0432, 0.5931], ["O", 0.2885, 0.7239, 0.2182], ["Hf", 0.2005, 0.1017, 0.7813], ["Sc", 0.7972, 0.0739, 0.8578], ["O", 0.3399, 0.4917, 0.4822], ["O", 0.8948, 0.8237, 0.2183], ["O", 0.7176, 0.9879, 0.2377], ["Hf", 0.7416, 0.3125, 0.6237], ["O", 0.929, 0.238, 0.6285], ["N", 0.0036, 0.0715, 0.8082], ["Hf", 0.4249, 0.6098, 0.8829], ["O", 0.8661, 0.2826, 0.9304], ["O", 0.3635, 0.0853, 0.8692], ["O", 0.5139, 0.8081, 0.309], ["O", 0.7962, 0.0961, 0.0447], ["O", 0.3176, 0.3746, 0.1538], ["Hf", 0.7278, 0.7384, 0.9071], ["Sc", 0.9818, 0.2957, 0.7992], ["Hf", 0.1608, 0.0801, 0.2952], ["Sc", 0.2385, 0.4035, 0.7661], ["O", 0.1334, 0.4268, 0.6024], ["O", 0.8235, 0.4284, 0.7511], ["O", 0.2239, 0.2417, 0.3959], ["O", 0.5674, 0.3425, 0.6922], ["N", 0.6873, 0.4252, 0.4865], ["O", 0.2567, 0.5375, 0.9408], ["O", 0.4601, 0.2769, 0.4548], ["O", 0.0225, 0.8705, 0.629], ["O", 0.4572, 0.5622, 0.0755], ["Hf", 0.3473, 0.1401, 0.529], ["Hf", 0.8408, 0.8058, 0.5665], ["Hf", 0.6135, 0.0747, 0.1042], ["Sc", 0.8438, 0.0943, 0.3467], ["O", 0.0098, 0.6408, 0.329], ["O", 0.793, 0.7298, 0.7245], ["O", 0.1985, 0.7157, 0.4927], ["O", 0.4019, 0.3047, 0.945], ["N", 0.7108, 0.1746, 0.4796], ["O", 0.2068, 0.9196, 0.8036], ["Hf", 0.4967, 0.2086, 0.8078], ["Hf", 0.3416, 0.3748, 0.3429], ["O", 0.54, 0.2184, 0.1803], ["O", 0.1555, 0.2639, 0.8686], ["Hf", 0.0733, 0.6098, 0.9318], ["O", 0.011, 0.1288, 0.4255], ["Sc", 0.0104, 0.468, 0.2195], ["Sc", 0.8973, 0.2462, 0.1102], ["O", 0.2372, 0.116, 0.1411], ["O", 0.5914, 0.0808, 0.9214], ["O", 0.3921, 0.4935, 0.7386], ["O", 0.9819, 0.0809, 0.1983]]}, "run_times": ["r²SCAN and HSE06 on the channel's crystal in our DFT code (4 atoms): 11 s on 16 vCPUs (Intel Xeon).", "melt, quench and vibrations of the glass with PET-MAD, 6 runs (103 atoms): 2,194 to 2,253 s each on 4 vCPUs (AMD EPYC).", "r²SCAN relaxation of the glass in our DFT code, 6 runs (103 atoms): 205 to 877 s each on 16 vCPUs (AMD EPYC, Intel Xeon).", "levels of the glass in our DFT code, once with HSE06 and twice with dielectric-dependent PBE0, 6 runs (103 atoms): 494 to 737 s each on 16 vCPUs (AMD EPYC, Intel Xeon).", "melt and quench of the insulator on the channel with PET-MAD, 10 runs (285 atoms): 763 to 2,072 s each on 16 vCPUs (AMD EPYC, Intel Xeon).", "r²SCAN relaxation of the stack in our DFT code, 10 runs (375 atoms): 367 to 863 s each on 16 vCPUs (AMD EPYC, Intel Xeon)."]}